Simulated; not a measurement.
{"formula": "SrYIr4", "space_group": "F-43m", "property": "orbital make-up of the electronic states", "method": {"name": "r²SCAN, with Löwdin's projections of the states", "program": "our DFT code", "known_error": "In our tests on 61 crystals, our DFT code and VASP agreed within 0.05 eV on a centre and 1 point on a share nine times in ten, but another choice of orbitals often changes a share by 10 to 60% of itself, and typically moves a centre by 0.1 eV, or by 0.3 for an early metal's d and 0.7 for a metal's p."}, "notes": ["Our DFT code projects the states on free atoms' orbitals, made orthogonal by Löwdin's method, and our own script averages over energy, so counts and shares are approximate.", "A shell's centre is the mean energy of the middle 80% of its filled states, over all its element's atoms, and its marks are the means around their 10% and 90% points. Its count includes its share of the bonds, so a formally empty shell has one too.", "Energies are from the Fermi level, and states are counted down to −12 eV, or −17 for Y 4d. A shell may have gaps between its marks, so its centre is a mean and needn't be a level. Weight in a distant band can pull a mark far out, and the centre too.", "Densities of states are of both spins, and are converged to about 5%, except beside narrow peaks and in dips. Those at the Fermi level are averaged over about 0.1 eV, so beside a steep edge they take in its tail.", "The rest of the states lies in shells that aren't named, such as most elements' outer s, or in no orbital, as between the atoms. Most metals' empty p shells aren't projected on, so their neighbours' counts and shares take in part of that weight.", "The empty d shell of Sr is projected on for the shares, and not for the counts.", "The d shells of Sr and Y are wide enough to take in part of the neighbours' states, so their weight in the filled states and at the Fermi level can be too high.", "These states are calculated without spin–orbit coupling, which would split Ir 5d."], "values": {"filled_shells": {"Y 4d": {"electrons_per_atom": 2.1, "centre_eV": -2.79, "lower_mark_eV": -5.4, "upper_mark_eV": -0.9}, "Ir 5d": {"electrons_per_atom": 8.1, "centre_eV": -2.72, "lower_mark_eV": -4.9, "upper_mark_eV": -0.6}}, "states_at_the_fermi_level_per_eV_per_atom": 0.96, "mean_states_per_eV_per_atom_in_ranges_from_the_fermi_level": {"−1.5 to 0 eV": 1.13, "−0.3 to 0 eV": 1.03, "0 to 0.3 eV": 0.58, "0 to 1.5 eV": 0.57}, "shares_at_the_fermi_level_percent": {"Ir 5d": 90, "Y 4d": 4, "Sr 4d": 2, "the rest": 4}, "states_at_the_fermi_level_per_eV_per_atom_of_its_element": {"Sr 4d": 0.14, "Y 4d": 0.22, "Ir 5d": 1.29}}, "structure": {"cell": {"a": 7.613}, "sites": [["Sr", "4a", 0, 0, 0], ["Y", "4c", 0.25, 0.25, 0.25], ["Ir", "16e", 0.6249, 0.6249, 0.6249]], "relaxed_in": "r²SCAN", "starting_structure": "a calculated one from the Alexandria database"}, "ground_state": {"method": "r²SCAN", "program": "our DFT code", "energy_above_hull_meV_per_atom": 40, "magnetic_order": "none"}, "notes_on_the_results": {"notes": ["Within 1.5 eV of the Fermi level the density of states, per eV and atom and averaged over about 0.1 eV, is highest (1.74) at −0.75 eV. Within 1.5 eV of the Fermi level it is lowest (0.30) at +1.45 eV."]}, "run_times": {"this_property": ["Our DFT code, r²SCAN single point with density of states, 2 runs (6 atoms, 8×8×8 k-mesh, 15×15×15 k-mesh for the density of states): 32 to 36 s each on 4 vCPUs (AMD EPYC).", "Of these, the runs added for the analysis of the shells (methods run: r²SCAN) used 2.4 vCPU-minutes.", "Of these, the runs added for the analysis of the Fermi level (methods run: r²SCAN) used 2.1 vCPU-minutes.", "A calculation may also rest on runs that weren't added for it."]}}